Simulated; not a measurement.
{"formula": "NdCrO4", "space_group": "I4_1/amd", "property": "effective masses", "method": {"name": "r²SCAN+U without spin–orbit coupling or phonons, as the bare bands' conductivity masses, averaged over each edge's carriers at 300 K", "program": "Our DFT code and BoltzTraP2 26.3.1"}, "notes": ["A carrier's mass is the harmonic mean over directions.", "The distance to the next band is the least at one k-point, among the states within 0.1 eV of the edge.", "Real 4f levels, which are left out, can lie within the gap, and then take the place of a band edge.", "The moments are held in their order, which a real crystal may have lost at 300 K. Another order, even of nearly the same energy, can halve or double a heavy mass.", "These masses can depend strongly on the U, and with the same U two codes differed by a quarter in one of our tests. Real carriers in such a crystal may hop as small polarons, which are left out.", "Coordinates of k are in the reciprocal axes of the conventional cell.", "The remaining notes are on the crystal's structure and ground state.", "Nd is calculated as trivalent, with its 4f electrons held in the core, so their moment and levels are left out. Its PAW file is pslibrary's, regenerated with an added f projector that was set by agreement with VASP.", "r²SCAN+U can choose the wrong magnetic order, or give one to a crystal that really has none."], "caution": "Some of these results are doubtful; see the notes after them.", "structure": {"origin_choice": 2, "cell": {"a": 7.327, "c": 6.408}, "sites": [["Nd", "4a", 0, 0.75, 0.125], ["Cr", "4b", 0, 0.25, 0.375], ["O", "16h", 0, 0.073, 0.2041]], "relaxed_in": "r²SCAN+U (U = 1 eV on Cr)", "starting_structure": "a measured one from the Crystallography Open Database"}, "values": {"electron_mass_mₑ": 4.4, "electron_masses_by_direction_mₑ": null, "electron_density_of_states_mass_mₑ": 9.7, "effective_density_of_conduction_states_at_300_K_per_cm3": 7.5e+20, "conduction_bottom_at": "zone-boundary point k = (1, 0, 0)", "distance_to_the_next_conduction_band_of_its_spin_eV": 0.8, "hole_mass_mₑ": 4.9, "hole_masses_by_direction_mₑ": null, "hole_density_of_states_mass_mₑ": 4.3, "effective_density_of_valence_states_at_300_K_per_cm3": 2.2e+20, "valence_top_at": "zone-boundary point k = (1, 0, 0)", "distance_to_the_next_valence_band_of_its_spin_eV": 2.25}, "ground_state": {"method": "r²SCAN+U", "program": "our DFT code", "energy_above_hull_meV_per_atom": 0, "magnetic_order_without_4f_moments": "antiferromagnetic"}, "notes_on_the_results": {"notes": ["The gap of these bands, 0.46 eV, is well under HSE06's, 2.21, but HSE06 can overstate the gaps of such compounds, so either may be the nearer.", "The real crystal may be a metal, without these band edges.", "The remaining notes are on the crystal's structure and ground state.", "In our tests on oxides of tetravalent or pentavalent Cr, so narrow a gap in r²SCAN with a U was typically a quarter of HSE06's. So it may be several times too narrow, though the only one that we could set against measurement was too wide."], "on_the_method": {"known_error": "We have no test on magnets or on bands as narrow as its electrons' and holes', whose masses depend strongly on the functional and the U, and whose real carriers often hop as small polarons."}}, "run_times": {"this_property": ["Our DFT code, r²SCAN+U single point with band energies, 4 runs (12 atoms, 6×6×6 k-mesh, spin-polarised): from 14 s (bands at 40 k-points) to 40 s (bands at 320 k-points) on 16 vCPUs (AMD EPYC), summing to 1.9 min.", "BoltzTraP2, band interpolation and Boltzmann transport (12 atoms, 4 bands, 204 irreducible k-points): 4 s on 4 vCPUs (AMD EPYC).", "Together these used 30 vCPU-minutes."]}}